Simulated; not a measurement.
{"formula": "CaSn2O5", "space_group": "P-1", "property": "surface energy and band edges", "of": {"face": "(0 0 1)", "termination": "half a plane of Sn, with O at 0.46 Å beneath it as cut"}, "method": {"name": "r²SCAN on a slab, with HSE06 for the band edges that are marked so", "program": "dft", "known_error": "In our tests on ten faces, ionisation energies were on average 0.4 eV off in HSE06 and 0.8 in r²SCAN, and up to 1.1 and 1.7 too low (MgO), and seven faces' affinities 0.3 and 0.4 eV off on average, and up to 0.9 and 1.2; the surface energy is untested."}, "notes": ["The band edges are the crystal's own, and leave out the face's states in the gap.", "The cut leaves half of one plane on each side, and a face that ends in a whole plane can have very different values.", "The cut breaks 9.9 Sn–O (2.06 to 2.14 Å) and 6.6 Ca–O (2.38 Å) bonds per nm², for the two new faces together.", "The slab is bare and stoichiometric. A learned potential (PET-OMat) chose its cut and starting positions, from which r²SCAN relaxed it, with its middle held. A reconstruction may have been missed.", "The values leave out spin–orbit coupling.", "The remaining notes are on the crystal's structure and ground state.", "The gap of an oxide of Zn, Cd, In or tetravalent Sn in r²SCAN is often half the real one."], "caution": "Some of these results are doubtful; see the notes after them.", "structure": {"cell": {"a": 5.417, "b": 6.108, "c": 7.461, "alpha": 108.29, "beta": 92.13, "gamma": 114.24}, "sites": [["Ca", "2i", 0.3464, 0.7024, 0.2499], ["Sn", "1a", 0, 0, 0], ["Sn", "1b", 0, 0, 0.5], ["Sn", "2i", 0.3706, 0.7363, 0.7628], ["O", "2i", 0.0256, 0.669, 0.871], ["O", "2i", 0.2032, 0.0309, 0.2626], ["O", "2i", 0.263, 0.8581, 0.5656], ["O", "2i", 0.3036, 0.371, 0.6477], ["O", "2i", 0.407, 0.1786, 0.9767]], "relaxed_in": "r²SCAN", "starting_structure": "a guess, made by putting other elements into another crystal's structure, and relaxing or resizing it with learned potentials", "slab": {"atoms": 96, "thickness_A": 20.9, "surface_cell": {"a": 6.28, "b": 9.69, "gamma": 82.5}}}, "values": {"surface_energy_J_per_m2": 1.44, "ionisation_energy_eV": 7.26, "electron_affinity_eV": 4.76, "ionisation_energy_hse06_eV": 8.1, "electron_affinity_hse06_eV": 4.6, "gap_at_face_eV": 1.28, "filled_surface_states_above_valence_top_eV": 1.22, "tensile_surface_stress_averaged_over_directions_N_per_m": -1.5, "outer_atoms_move_out_from_slab_middle_A": {"Sn": -1.45}}, "ground_state": {"method": "r²SCAN", "program": "dft", "energy_above_hull_meV_per_atom": 68, "magnetic_order": "none"}, "notes_on_the_results": {"notes": ["Relaxing forms new Sn–O bonds of 2.08 Å in place of severed ones.", "It moves Sn atoms by up to 1.7 Å, so the values are of a face that has rearranged, and may no longer end as it was cut.", "Another cut of this face gives 1.43 J/m², as the mean of its two sides.", "The remaining notes are on the crystal's structure and ground state.", "Learned potentials relaxed some other structures of this formula and put them higher, and DFT didn't calculate them, so one may still be lower."]}, "run_times": {"this_property": ["The learned potential PET-OMat, first guess at the structure, which DFT may not use (16 atoms): 13 s on 4 vCPUs (AMD EPYC).", "The learned potential PET-OMat, screening and relaxations of candidate slabs, 3 runs (at most 128 atoms): from 2.0 min (1 face) to 16 min (19 faces) on 16 vCPUs (AMD EPYC), summing to 21 min.", "r²SCAN relaxation in a fixed cell, 8 runs (cell with vacuum): from 16 s (32 atoms, 9 k-points, 5 steps) to 70 s (96 atoms, 6 k-points, 7 steps) on 16 vCPUs (AMD EPYC), summing to 4.6 min.", "r²SCAN single point, 12 runs: from 12 s (32 atoms, 48 k-points) to 52 s (64 atoms, 12 k-points, cell with vacuum) on 16 vCPUs (AMD EPYC), summing to 5.3 min.", "r²SCAN single point, 5 runs: from 17 s (16 atoms, 4×4×4 k-mesh) to 28 s (32 atoms, 6 k-points, cell with vacuum) on 4 vCPUs (AMD EPYC), summing to 1.8 min.", "r²SCAN single point with band energies, 4 runs (cell with vacuum): from 43 s (48 atoms, 12 k-points, bands at 29 k-points) to 1.9 min (96 atoms, 12 k-points, bands at 17 k-points) on 16 vCPUs (AMD EPYC), summing to 5.3 min.", "r²SCAN single point with band energies, 2 runs (16 atoms, bands at 1 k-point): 14 s (48 k-points) and 16 s (60 k-points) on 4 vCPUs (AMD EPYC).", "HSE06 single point with band energies (16 atoms, 60 k-points, bands at 4 k-points): 30 s on 16 vCPUs (AMD EPYC).", "HSE06 single point, 4 runs (cell with vacuum): from 36 s (32 atoms, 6 k-points) to 89 s (64 atoms, 4 k-points) on 16 vCPUs (AMD EPYC), summing to 4.0 min.", "Together these used 11 vCPU-hours.", "These runs were for 4 cuts of its faces together."]}}